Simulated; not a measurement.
{"title": "A matched pair for the selective deposition of Ru: RuO₄, with EtOH as the inhibitor, on Ru(0001) and on SiOCH", "precursor": "RuO₄ [ruthenium tetroxide]", "inhibitor": "EtOH [ethanol]", "co-reactant": "H₂ [hydrogen]", "series": ["Selective deposition: each precursor, after EtOH [ethanol], on two surfaces. The first is bare Ru(0001), and the second is methylated amorphous SiO₂ (a model of SiOCH), with 2.8 Si–CH₃ and 1.4 OH per nm²", "Selective deposition: RuO₄ [ruthenium tetroxide], after each inhibitor, on two surfaces. The first is bare Ru(0001), and the second is methylated amorphous SiO₂ (a model of SiOCH), with 2.8 Si–CH₃ and 1.4 OH per nm²"], "method": "Plane-wave PAW DFT, on periodic slabs. Learned potentials quenched any glass and proposed the poses and paths, and r²SCAN+rVV10 refined the lowest, so it gives the structures, bond lengths and charges. The other functionals' energies are single points on those structures, with hybrids only where the slab has a gap. A lower pose or path may exist, and only a few sorts of first reaction were searched. On a layer those were up to three sorts at what is left of the surface, and one attack on the inhibitor.", "known_errors": "Such calculations failed our test of whether they predict a measured selectivity. A kinetic rule, which we fixed beforehand, turned their energies into a call of growth on one surface, on the other, or with no selectivity. It was right for 22 of 50 published cases (44%), where always saying “no selectivity” is right for 25. Of the 25 selective cases it got 6 and had 3 backwards, and it called 9 of the other 25 selective. Where all the functionals agreed it was right for 19 of 38. On 24 further cases it got 11, as does that same guess. This tests the slabs, the energies and that rule together, and says nothing of any one energy's accuracy. The simpler comparisons of rates that are given here weren't tested themselves, and neither they nor the methods' agreement should be read as a forecast of whether or where a film grows. Each surface is one small, ideal patch, which is taken to stay as it is. A rate is that of the most reactive site that was found, however scarce, so a face with few such sites can seem as reactive as one with many. Steps, grain boundaries, dirt, later reactions, the precursor's decomposition in the gas and the growth of nuclei are left out, so a ratio of first steps' rates isn't a film's selectivity. This method's transition states missed our check against measurements: r²SCAN+rVV10 put 18 of 19, mostly of small molecules on silicon and metals, lower against the gas than experiments do, and was off by 0.38 eV on average (76% of their mean size, or 3.7 decades in a rate at 250 °C), and rev-vdW-DF2 by 0.30 eV (59%). A second check judged r²SCAN+rVV10's mean errors by pass marks that we fixed beforehand. Its measurements are mostly of small molecules, and its desorptions mostly of weakly bound ones, near 200 K. The 55 free-energy barriers to desorption from metals were 22% off, mostly too high, which passes, but is no better than guessing one value for all (rev-vdW-DF2 was 30% off, mostly too low, and misses). Without Au and Ag r²SCAN+rVV10's error is 32%, which would miss. The 31 on bare oxides and graphite were 18% off, which passes (rev-vdW-DF2 was 29% off, and misses). The 20 prefactors of desorption were 1.5 decades off, mostly too high, which only just passes, but is no better than guessing one value for all. The 16 free-energy barriers to a first reaction on metals were 26% off, mostly too low, which misses (rev-vdW-DF2 was 26% off, mostly too low, and misses). The 14 free-energy barriers to a layer's decomposition on metals were 51% off, mostly too high, which misses, and is no better than guessing one value for all (rev-vdW-DF2 was 50% off, and misses). The worst was four times too high, in a perfect layer that left its fragments no free site, and 3 more layers gave no value. The 10 chances that a precursor reacts at a collision were 4.2 decades off, too high in 8, which misses, and is no better than guessing one value for all (rev-vdW-DF2 was 4.0 decades off, too high in 8, and misses). About half of those references are our estimates from the dose that saturates a face, whereas the calculation is for its best site. The 12 chances that H₂ or CH₄ reacts at a collision with a metal were 1.6 decades off, too high in 12, which passes (rev-vdW-DF2 was 1.0 decades off, too high in 10, and passes). The 43 full layers' densities were 27% off, which misses. On metals the outcome was right for 42 of 43 molecules that react on heating, and 18 of 27 that leave whole, which misses. Another 5 of its slowest cases hadn't ended. No rate was checked for a precursor of Mo, Ru or Hf, on a native oxide, or for any precursor on a layer. The SiOCH slab may not be in its lowest form. ", "definitions": "Energies are electronic ones, in eV, with no zero-point term. A binding energy, a top and a reaction energy count from the surface and the molecule apart, and are negative where they lie lower. A reaction's top is its highest saddle, or what stands in for one, and its products may lie higher still. Its barrier is that top above the whole molecule's bound state, as it's given. No barrier was searched between that state and the gas or a path's start, so the desorption barrier is taken as the binding's size. A reaction's values are those of the site where its path was followed, and its product may lie lower at another. A table of the fastest reaction's rates takes each method's own fastest at each temperature. But on a layer each reaction's way in from the gas was followed too, and gives the top where it's the harder step. A layer's loss counts from the intact layer, with any co-reactant apart. It's that of one of the better-held molecules, so a weaker one may go sooner, and the last ones later. A method that has no value for it is given r²SCAN+rVV10's in the fates. Those and the uptakes are a freshly dosed layer's, before any co-reactant. A star marks what is bound to the surface, and ·H a molecule or ligand that has taken up a hydrogen.", "rates": {"about": "Rates are by transition-state theory, from each named method's energies on r²SCAN+rVV10's structures, with a value for each temperature. The spread is the range of the methods' logarithms. rev-vdW-DF2 and optB88-vdW are close kin, so their agreement shows little. Gases are ideal, with their translation, rigid rotation, symmetry number and spin. Calculated vibrations are r²SCAN+rVV10's harmonic ones, of the whole molecule and of the surface's light atoms that it engages. A small imaginary one counts as real, and any under 50 cm⁻¹ is raised to that. Vibrations from the clean face are r²SCAN+rVV10's harmonic ones for the same sort of state without the inhibitor, so they leave out any entropy that crowding takes. Estimated vibrations come from a rule of ours, which turns a gas's rigid motions into soft vibrations and is fitted to calculated ones, so their prefactors are only typical ones. On 919 calculated states, most of them outside that fit, it misses the free energy's thermal part by 12% on average (about 13-fold in a rate at 280 °C), and by far more with bulky ligands, so it's shifted to match a like calculated state where there is one. Every site is taken to cover 0.2 nm², to match the calculated one, to ignore its neighbours and to trap each molecule that strikes it while it's empty. Desorption follows from that by detailed balance. “At once” marks a constant over kT/h, about 10¹³ s⁻¹, where this theory fails and no spread is given. A reaction's rate is how fast an unreacted site is converted for good, if that were its only reaction. A product can fall back until its by-product leaves, or until a further step uses it up, which is assumed to take a second. Only the time that a site spends unreacted is counted, so a rate can exceed that step's. A reaction with no barrier, whose product lies below the bound molecule, is taken straight from the gas, with no wait as that molecule, so its rate is an upper limit. A layer's group that leaves as a molecule counts as lost only once it's in the gas. An H atom that splits off an arriving molecule on a metal is assumed not to return. The rate includes the wait for a molecule, so it can't exceed the collisions, and methods that all reach that limit may still differ on the barrier. Tunnelling, other conformers and a weakly bound molecule's free gliding are left out, so the spread isn't the whole error. These are single steps on an ideal face, and not rates of growth.", "celsius": [150, 250, 350], "pressures_Pa": {"precursor": 10, "inhibitor": 100, "co-reactant": 100}}, "surfaces": {"Ru(0001)": {"is": "bare Ru(0001)", "work_function_eV": {"r²SCAN+rVV10": 5.15}}, "SiOCH": {"is": "methylated amorphous SiO₂ (a model of SiOCH), with 2.8 Si–CH₃ and 1.4 OH per nm²", "note": "This is one patch of 1.5 nm² of one glass, whose sites differ from each other and from other patches'. It has strained small rings, and hollows about 5 Å deep. Its methyls are all on top, where a real low-k film also has them inside, and often pores.", "slab's_band_edges_from_the_vacuum_eV": {"r²SCAN+rVV10": {"highest_filled": -7.73, "lowest_empty": -1.43}, "HSE06-D3(BJ)": {"highest_filled": -8.57, "lowest_empty": -1.24}}}}, "precursor_on_the_clean_surfaces": {"Ru(0001)": {"cell": "1.01 nm², 64 atoms before the gas, 3×3 k-points and 540 eV", "doubts": ["Some of these results are doubtful; see the notes after them."], "whole_molecule": {"held_by": "9 bonds between its O and the face's Ru and 1 bond between its Ru and the face's Ru", "shortest_distances_Å": {"its O to the face's Ru": 2.13, "its Ru to the face's Ru": 2.78}, "its_most_stretched_bond": "Ru–O, by 17%", "bader_charge_of_the_bound_molecule_e": -1.9, "binding_energy_eV": {"r²SCAN+rVV10": -4.76, "rev-vdW-DF2": -4.09, "optB88-vdW": -4.15, "spread": "0.67 eV (14%)"}, "vibrations": "calculated", "desorption": {"log10_prefactor_per_second_at_250_C": 16.8, "log10_rate_constant_per_second": {"r²SCAN+rVV10": [-39.2, -28.5, -21.2], "rev-vdW-DF2": [-31.1, -21.9, -15.7], "optB88-vdW": [-31.9, -22.5, -16.2], "spread": [8.1, 6.6, 5.5]}}}, "fastest_reaction_by_r²SCAN+rVV10_at_250_C": {"equation": "RuO₄ → RuO₃* + O*", "doubts": ["Some of these results are doubtful; see the notes after them."], "sort": "scission of its Ru–O bond", "lengths_at_its_top_Å": {"Ru–O, parting": 2.31}, "bader_charge_of_the_gas's_atoms_at_its_end_e": -2.4, "reaction_energy_eV": {"r²SCAN+rVV10": -5.64, "rev-vdW-DF2": -4.83, "optB88-vdW": -4.86, "spread": "0.81 eV (14%)"}, "vibrations": "calculated", "notes_on_the_results": {"doubts": ["One of its bonds parts where no saddle was located, so its saddle is that of another stage.", "Its reaction energy is that of a lower form of the product, to which no way was calculated."]}}, "notes_on_the_results": {"doubts": ["The search for poses also met a reacted state (RuO₄ → RuO₂* + O* + O*) at about -6.7 eV in r²SCAN+rVV10, below the bound molecule and every product on the surface that is given. No path to it is given, so the molecule may be held more firmly than these values and rates suggest.", "One of its paths starts from a minimum at about -5.3 eV in r²SCAN+rVV10, which lies below the bound molecule but wasn't counted as whole. A molecule that settles there is held more firmly, and may face higher barriers, than is given."]}}, "SiOCH": {"cell": "1.45 nm², 109 atoms before the gas, 1×1 k-points and 540 eV", "doubts": ["Some of these results are doubtful; see the notes after them."], "whole_molecule": {"held_by": "1 hydrogen bond between its O and the face's H", "shortest_distances_Å": {"its O to the face's H": 2.04}, "bader_charge_of_the_bound_molecule_e": -0.03, "binding_energy_eV": {"r²SCAN+rVV10": -0.6, "rev-vdW-DF2": -0.48, "optB88-vdW": -0.69, "HSE06-D3(BJ)": -0.7, "ωB97M-V": -0.58, "spread": "0.22 eV (37%)"}, "vibrations": "calculated", "desorption": {"log10_prefactor_per_second_at_250_C": 15.4, "log10_rate_constant_per_second": {"r²SCAN+rVV10": [9.5, 10.7, 11.4], "rev-vdW-DF2": [11.0, 11.9, 12.5], "optB88-vdW": [8.5, 9.8, 10.7], "HSE06-D3(BJ)": [8.4, 9.8, 10.6], "ωB97M-V": [9.8, 10.9, 11.6], "spread": [2.6, 2.1, 1.9]}}}, "fastest_reaction_by_r²SCAN+rVV10_at_250_C": {"equation": "C–H* + RuO₄ → C–(RuO₄·H)*", "doubts": ["Some of these results are doubtful; see the notes after them."], "sort": "addition of the face's C–H to two of its oxo ligands", "lengths_at_its_top_Å": {"C–H, parting": 1.49, "H–O, forming": 1.12, "O–C, forming": 2.27}, "bader_charge_of_the_gas's_atoms_at_its_end_e": -1.21, "reaction_energy_eV": {"r²SCAN+rVV10": -1.36, "rev-vdW-DF2": -1.07, "optB88-vdW": -1.23, "HSE06-D3(BJ)": -2.16, "ωB97M-V": -2.54, "spread": "1.47 eV (108%)"}, "vibrations": "calculated", "log10_prefactor_per_second_at_250_C": 11.5, "notes_on_the_results": {"doubts": ["Its reaction energy is that of a lower form of the product, to which no way was calculated."]}}, "other_reactions": [{"equation": "O–H* + RuO₄ → O–RuO₃(OH)*", "r²SCAN+rVV10": {"reaction_energy_eV": 0.54}, "notes_on_the_results": {"doubts": ["At 250 °C its product mostly falls back."]}}], "notes_on_the_results": {"doubts": ["The search for poses also met a reacted state at about -1.7 eV in r²SCAN+rVV10, below the bound molecule and every product on the surface that is given. No path to it is given, so the molecule may be held more firmly than these values and rates suggest."]}}}, "inhibitor_on_the_clean_surfaces": {"Ru(0001)": {"cell": "1.01 nm², 64 atoms before the gas, 3×3 k-points and 540 eV", "whole_molecule": {"held_by": "1 bond between its O and the face's Ru", "shortest_distances_Å": {"its O to the face's Ru": 2.25}, "bader_charge_of_the_bound_molecule_e": 0.02, "binding_energy_eV": {"r²SCAN+rVV10": -1.01, "rev-vdW-DF2": -0.82, "optB88-vdW": -0.85, "spread": "0.19 eV (19%)"}, "vibrations": "calculated", "desorption": {"log10_prefactor_per_second_at_250_C": 16.4, "log10_rate_constant_per_second": {"r²SCAN+rVV10": [5.4, 7.5, 8.9], "rev-vdW-DF2": [7.6, 9.3, 10.5], "optB88-vdW": [7.2, 9.0, 10.2], "spread": [2.2, 1.8, 1.6]}}}, "fastest_reaction_by_r²SCAN+rVV10_at_250_C": {"equation": "EtOH → C₂H₅O* + H*, by C–H scission", "doubts": ["Some of these results are doubtful; see the notes after them."], "sort": "scission of one of its C–H bonds", "lengths_at_its_top_Å": {"C–H, parting": 1.52}, "bader_charge_of_the_gas's_atoms_at_its_end_e": -0.55, "vibrations": "calculated", "log10_prefactor_per_second_at_250_C": 12.0, "notes_on_the_results": {"doubts": ["By r²SCAN+rVV10 at 250 °C its H could return within a second, so its rate holds only if that H is carried off."]}}, "other_reactions": [{"equation": "EtOH → OEt* + H*, by O–H scission"}]}, "SiOCH": {"cell": "1.45 nm², 109 atoms before the gas, 1×1 k-points and 540 eV", "whole_molecule": {"held_by": "1 hydrogen bond between its O and the face's H and 1 hydrogen bond between its H and the face's O", "shortest_distances_Å": {"its O to the face's H": 1.7, "its H to the face's O": 2.17}, "bader_charge_of_the_bound_molecule_e": 0.03, "binding_energy_eV": {"r²SCAN+rVV10": -0.77, "rev-vdW-DF2": -0.73, "optB88-vdW": -0.86, "HSE06-D3(BJ)": -0.78, "ωB97M-V": -0.77, "spread": "0.13 eV (17%)"}, "vibrations": "calculated", "desorption": {"log10_prefactor_per_second_at_250_C": 16.5, "log10_rate_constant_per_second": {"r²SCAN+rVV10": [8.6, 10.2, 11.2], "rev-vdW-DF2": [9.2, 10.6, 11.5], "optB88-vdW": [7.6, 9.3, 10.4], "HSE06-D3(BJ)": [8.6, 10.1, 11.1], "ωB97M-V": [8.6, 10.2, 11.2], "spread": [1.6, 1.3, 1.1]}}}, "fastest_reaction_by_r²SCAN+rVV10_at_250_C": {"equation": "OH* + EtOH → OEt* + H₂O", "sort": "condensation of its O–H with the face's O–H group", "lengths_at_its_top_Å": {"O–H, parting": 1.13, "Si–O, parting": 1.86, "H–O, forming": 1.32, "Si–O, forming": 1.79}, "reaction_energy_with_the_by_product_in_the_gas_eV": {"r²SCAN+rVV10": -0.18, "rev-vdW-DF2": -0.18, "optB88-vdW": -0.26, "HSE06-D3(BJ)": -0.2, "ωB97M-V": -0.22, "spread": "0.08 eV (44%)"}, "desorption_barrier_of_the_by_product_eV": {"r²SCAN+rVV10": 0.34, "rev-vdW-DF2": 0.3, "optB88-vdW": 0.35, "HSE06-D3(BJ)": 0.31, "ωB97M-V": 0.31, "spread": "0.05 eV (15%)"}, "vibrations": "calculated and estimated", "log10_prefactor_per_second_at_250_C": 11.6}, "other_reactions": [{"equation": "EtOH → OEt* + H*, by O–H scission, opening one of the face's Si–O bonds", "notes_on_the_results": {"doubts": ["At 250 °C its product mostly falls back."]}}]}}, "inhibitor_layers": {"Ru(0001)": {"form": "a layer of C₂H₅O from EtOH, held by O–Ru bonds (EtOH → C₂H₅O* + ½ H₂)", "molecules_in_the_cell": 9, "molecules_per_nm2": 5.7, "height_Å": 4.6, "bonds_to_the_face": {"O–Ru": {"for_each_molecule": 2.6, "mean_Å": 2.17}}, "share_of_the_face_hidden_from_above": 0.93, "widest_opening_from_above_Å": 1.1, "widest_opening_with_one_missing_Å": 1.6, "energy_of_adding_the_first_eV": {"r²SCAN+rVV10": -1.15, "rev-vdW-DF2": -1.01, "optB88-vdW": -1.08, "spread": "0.14 eV (12%)"}, "loss_by_heat": {"equation": "C₂H₅O* → C₂H₄O + H*", "doubts": ["Some of these results are doubtful; see the notes after them."], "note": "In r²SCAN+rVV10 its top is crossed far faster than this, and the rate is set by the escape of what leaves.", "reaction_energy_with_the_by_product_adsorbed_eV": {"r²SCAN+rVV10": -0.02, "rev-vdW-DF2": -0.02, "optB88-vdW": 0.07, "spread": "0.09 eV"}, "reaction_energy_with_the_by_product_in_the_gas_eV": {"r²SCAN+rVV10": 1.34, "rev-vdW-DF2": 1.13, "optB88-vdW": 1.29, "spread": "0.21 eV (16%)"}, "vibrations": "calculated", "log10_rate_per_molecule_per_second": {"r²SCAN+rVV10": [3.2, 6.1, 8.0], "rev-vdW-DF2": [5.7, 8.0, 9.2], "optB88-vdW": [4.8, 7.2, 8.6], "spread": [2.5, 1.9, 1.2]}, "notes_on_the_results": {"doubts": ["The layer is crowded, in that its weakest molecule gains 0.6 eV less than a lone one in r²SCAN+rVV10. Any one molecule's loss can relieve that, so a fast loss may only thin the layer."]}}}, "SiOCH": {"doubts": ["Some of these results are doubtful; see the notes after them."], "height_Å": 2.4, "bonds_to_the_face": {"O–Si": {"for_each_molecule": 1.0, "mean_Å": 1.63}}, "hydrogen_bonds": {"the face's O–H to its O": {"for_each_molecule": 0.4, "mean_Å": 1.77}}, "share_of_the_face_hidden_from_above": 0.6, "widest_opening_from_above_Å": 4.0, "widest_opening_with_one_missing_Å": 4.1, "face's_protons_left_in_the_cell": {"O–H": 7}, "energy_of_adding_the_first_eV": {"r²SCAN+rVV10": -1.29, "rev-vdW-DF2": -1.25, "optB88-vdW": -1.39, "HSE06-D3(BJ)": -1.29, "ωB97M-V": -1.29, "spread": "0.14 eV (11%)"}, "notes_on_the_results": {"doubts": ["By r²SCAN+rVV10 this form wouldn't be taken up in 100 s at 100 Pa and then stay for a second, between 100 and 300 °C, so the layer may not form.", "Its first molecule's energy is -1.29 eV in r²SCAN+rVV10, where the separate calculation of its reactions on the clean face gave -0.85, at another site or in another pose or cell."]}}}, "precursor_on_a_full_layer": {"SiOCH": "It wasn't calculated, since this layer isn't shown to stay at any of these temperatures, by any of the methods."}, "precursor_on_a_layer_with_one_molecule_missing": {"Ru(0001)": {"note": "These take the layer as given, though r²SCAN+rVV10 doesn't show it to stay at 150 or 250 or 350 °C.", "cell": "1.57 nm², with 164 atoms in the slab and its layer, 2×2 k-points and a cutoff of 540 eV", "doubts": ["Some of these results are doubtful; see the notes after them."], "not_searched": ["No further reaction was searched, since in the learned potential the precursor reacts freely with the face itself."], "whole_molecule": {"held_by": "bonding of its O to the face's Ru and bonding of its Ru to the face's Ru", "shortest_distances_Å": {"its O to the face's Ru": 2.05}, "height_of_its_Ru_above_the_undisturbed_layer's_highest_heavy_atom_Å": -1.4, "bader_charge_of_the_bound_molecule_e": -2.06, "binding_energy_eV": {"r²SCAN+rVV10": -3.85, "rev-vdW-DF2": -3.05, "optB88-vdW": -3.25, "spread": "0.80 eV (21%)"}, "vibrations": "estimated", "desorption": {"log10_prefactor_per_second_at_250_C": 17.7, "log10_rate_constant_per_second": {"r²SCAN+rVV10": [-27.9, -19.2, -13.3], "rev-vdW-DF2": [-18.5, -11.5, -6.9], "optB88-vdW": [-20.8, -13.4, -8.5], "spread": [9.4, 7.7, 6.4]}}}, "fastest_reaction_by_r²SCAN+rVV10_at_250_C": {"equation": "RuO₄ → its products* (Ru–O parted)", "doubts": ["Some of these results are doubtful; see the notes after them."], "sort": "the reaction of a pose as DFT relaxed it", "reaction_energy_eV": {"r²SCAN+rVV10": -5.23, "rev-vdW-DF2": -4.56, "optB88-vdW": -4.69, "spread": "0.67 eV (13%)"}, "vibrations": "estimated", "notes_on_the_results": {"doubts": ["No barrier was found on the path to its product, so its rate is an upper limit.", "That nothing hinders its way from the gas is the learned potential's finding alone.", "The search moved inhibitors by up to 1.7 Å across the face, and the energies include that. No barrier to those moves was calculated, so the layer may block more than this shows."]}}, "other_reactions": [{"equation": "RuO₄ → RuO₃* + O*, where the product has changes beyond this equation (1 more O parted from the Ru)", "doubts": ["Some of these results are doubtful; see the notes after them."], "r²SCAN+rVV10": {"reaction_energy_eV": -5.47}, "notes_on_the_results": {"doubts": ["Its saddle wasn't followed down to the reactants and the products.", "The search moved inhibitors by up to 1.6 Å across the face, and the energies include that. No barrier to those moves was calculated, so the layer may block more than this shows.", "Other bonds changed too, or an inhibitor was pushed up, and the energies include that."]}}], "notes_on_the_results": {"doubts": ["The search took the layer to a lower form. Relaxed alone in r²SCAN+rVV10, it lies 0.12 eV lower for the bound precursor, and that energy counts from it. No barrier to the layer's change was calculated."]}}, "SiOCH": "It wasn't calculated, since this layer isn't shown to stay at any of these temperatures, by any of the methods."}, "comparison": {"about": "These are calculated steps on ideal slabs, and no forecast of whether or where a film grows, even where the methods agree. A rule that we built on such steps called 22 of 50 published cases of selective deposition rightly (44%), where always saying “no selectivity” gets 25. What follows comes from the same states as the rates above. The precursor's uptake is how often an empty site gains it for at least a second. Where the bound molecule stays that long, every collision is assumed to count, less any that a calculated saddle before that state turns back. Otherwise it's the collisions times the chance of its likeliest reaction that leaves its central atom there. It has a range where a product can fall back or carry that atom off, or where the whole molecule, if it ignored its neighbours, would fill most sites but leaves within a second, as the further step that uses that state up takes a second or no time. Where r²SCAN+rVV10 has a by-product leave within that second, its calculated exit is the further step, and gives no range. By our own criterion the inhibitor stays where a lone molecule takes the layer's form within 100 s at 100 Pa, and then can't return to the gas within a second. A form that loses an H to a metal, or an acidic one to a bare metallic nitride's N or a metal's adsorbed O (whose hop to the metal is assumed), stays instead unless it's over 0.2 eV uphill in free energy, with that H adsorbed or gone as H₂ at 0.1 Pa, and always where we lack the H's energy. The layer is then taken to be complete, unless heat removes one of its molecules, or takes one over the top of a scission on a metal (other than a β hydrogen's), within a second, which may only thin it, and the precursor then has no rate. Nor has it where a form that wouldn't last crosses such a top, or loses one of two fragments other than H, sooner than it returns to the gas. Otherwise, where no form stays the surface is taken to be clean, though a few molecules may still break there, and where only another form does, whose layer wasn't calculated, the precursor has no rate. A layer is full by our own cut-off on what a further molecule gains, and a missing molecule's site is as it was before the inhibitor came. Further bonds, cross-links and reactions of a molecule's leftover ligands are left out, and only a few sorts of loss were searched. A form that has given off a by-product is assumed not to return, though on a hydroxylated oxide it might, by taking a neighbouring OH's proton.", "the_inhibitor's_fate": {"Ru(0001)": {"r²SCAN+rVV10": ["thins or decomposes", "thins or decomposes", "thins or decomposes"], "rev-vdW-DF2": ["thins or decomposes", "thins or decomposes", "thins or decomposes"], "optB88-vdW": ["thins or decomposes", "thins or decomposes", "thins or decomposes"]}, "SiOCH": {"r²SCAN+rVV10": ["has no known fate (its layer's energies and a lone molecule's disagree)", "has no known fate (its layer's energies and a lone molecule's disagree)", "doesn't stay"], "rev-vdW-DF2": ["doesn't stay by the paths that were found", "has no known fate (its layer's energies and a lone molecule's disagree)", "doesn't stay"], "optB88-vdW": ["has no known fate (its layer's energies and a lone molecule's disagree)", "has no known fate (its layer's energies and a lone molecule's disagree)", "doesn't stay"], "HSE06-D3(BJ)": ["has no known fate (its layer's energies and a lone molecule's disagree)", "has no known fate (its layer's energies and a lone molecule's disagree)", "doesn't stay"], "ωB97M-V": ["has no known fate (its layer's energies and a lone molecule's disagree)", "has no known fate (its layer's energies and a lone molecule's disagree)", "doesn't stay"]}}, "log10_of_the_precursor's_uptake_on_Ru(0001)_over_that_on_SiOCH": {"without the inhibitor": {"r²SCAN+rVV10": [13.2, 11.5, 10.2], "rev-vdW-DF2": [13.8, 11.9, 10.6], "optB88-vdW": [12.0, 10.5, 9.5], "spread": [1.8, 1.4, 1.1]}}, "at_250_C": {"the inhibitor": "By r²SCAN+rVV10, on Ru(0001) the inhibitor thins or decomposes, and on SiOCH it has no known fate (its layer's energies and a lone molecule's disagree). On Ru(0001) the layer's form lasts only if the H that it loses is carried off. On Ru(0001) heat removes a better-held molecule of the layer in about 10^-6 s (C₂H₅O* → C₂H₄O + H*, +1.3 eV). What that leaves can differ from the calculated gap. On SiOCH the inhibitor would react in about 10^4.2 s, so a longer dose or a slightly lower barrier would leave some of it. ", "without the inhibitor": "By r²SCAN+rVV10, on Ru(0001) the precursor binds by 4.8 eV and stays, and is assumed to be taken up at every collision, which is an upper limit, as any barrier on its way in is left out. On SiOCH the precursor is taken up by reacting (C–H* + RuO₄ → C–(RuO₄·H)*), at about 10^-7 s⁻¹. On SiOCH a reaction whose path wasn't found could be faster. Its calculated uptake is at least tenfold faster on Ru(0001) by all 3 methods."}}, "run_times": {"about": "Measured hours of all the calculations that this pair draws on, most of which other records share. A card is a GPU.", "programs": ["dft", "dft", "PET-MAD-S 1.6.0", "simple-dftd3 1.7"], "r²SCAN+rVV10": {"core_hours": 1438.5, "card_hours": 0.29}, "rev-vdW-DF2": {"core_hours": 216.6}, "optB88-vdW": {"core_hours": 199.39}, "HSE06-D3(BJ)": {"core_hours": 0.18, "card_hours": 0.11}, "ωB97M-V": {"core_hours": 0.36, "card_hours": 0.22}, "searches, and other runs": {"core_hours": 556.47, "card_hours": 0.21}}}